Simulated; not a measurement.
{"formula": "Pr2Zn5Pb", "space_group": "Cmcm", "property": "plasma frequency and Fermi velocity", "method": {"name": "r²SCAN", "program": "Our DFT code and BoltzTraP2 26.3.1", "known_error": "In our tests on 28 metals, its plasma frequencies missed the measured ones by 13% in the median and were mostly too high, most of all in the magnets Fe and FeSn, at 1.7 and 2.6 times the measured."}, "notes": ["BoltzTraP2 interpolated the bands from 5168 irreducible k-points. The sums over the Fermi surface are at 300 K, without spin–orbit coupling. The plasma frequency is Drude's, unscreened. All electrons are taken to have one mean free path λ, which isn't calculated. Correlations that make electrons heavier are left out.", "The remaining notes are on the crystal's structure and ground state.", "Pr is calculated as trivalent, with its 4f electrons held in the core, so their moment and levels are left out. Its PAW file is pslibrary's, regenerated with an added f projector that was set by agreement with VASP.", "The ground state's values with spin–orbit coupling are our DFT code's without it, plus the changes that VASP finds in r²SCAN, since our DFT code can't add it with our PAW files that hold 4f electrons in the core."], "structure": {"cell": {"a": 4.468, "b": 16.715, "c": 9.11}, "sites": [["Pr", "4a", 0, 0, 0], ["Pr", "4c", 0, 0.2053, 0.25], ["Zn", "4c", 0, 0.3917, 0.25], ["Zn", "8f", 0, 0.1852, 0.6099], ["Zn", "8f", 0, 0.341, 0.5129], ["Pb", "4c", 0, 0.5542, 0.25]], "relaxed_in": "r²SCAN", "starting_structure": "a measured one from the Crystallography Open Database"}, "values": {"plasma_frequency_eV": 2.95, "rms_fermi_velocity_1e5_m_per_s": 4.17, "resistivity_times_mean_free_path_1e-16_ohm_m2": 26.2, "lowest_plasma_frequency_eV": 1.9, "highest_plasma_frequency_eV": 3.89, "resistivity_times_mean_free_path_along_best_axis_1e-16_ohm_m2": 15.3, "resistivity_times_mean_free_path_along_worst_axis_1e-16_ohm_m2": 60.6}, "ground_state": {"method": "r²SCAN", "program": "our DFT code", "energy_above_hull_meV_per_atom": 6, "magnetic_order_without_4f_moments": "none"}, "notes_on_the_results": {"notes": ["The plasma frequency is 3.89 eV along a, 2.72 along c and 1.90 along b, with a root mean square of 2.95. On their own k-mesh, these sums have 0.41 states per eV and atom at the Fermi level.", "The resistivity times λ is 15.3 × 10⁻¹⁶ Ω m² along a, 30.6 along c and 60.6 along b, with a harmonic mean of 26.2."]}, "run_times": {"this_property": ["Our DFT code, r²SCAN single point with band energies, 13 runs (16 atoms, 144 k-points): from 19 s (bands at 64 k-points) to 2.2 min (bands at 1,938 k-points) on 16 vCPUs (AMD EPYC), summing to 13 min.", "BoltzTraP2, band interpolation and Boltzmann transport, 5 runs (16 atoms): from 2 s (6 bands, 64 irreducible k-points) to 23 s (7 bands, 1,938 irreducible k-points) on 4 vCPUs, summing to 36 s.", "BoltzTraP2, band interpolation and Boltzmann transport (16 atoms, 7 bands, 5,168 irreducible k-points): 1.9 min on 32 vCPUs (AMD EPYC).", "Together these used 4.5 vCPU-hours."]}}